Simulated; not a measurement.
{"formula": "CeNiGe", "space_group": "P6_3/mmc", "property": "band gap and magnetic moments under pressure", "method": {"name": "r²SCAN, from cells of slightly less and more volume with the shape and atoms relaxed, at 0 K", "program": "dft", "known_error": "In our tests of r²SCAN on nine mostly stiff crystals without moments, the gap's dE/d ln V was on average 1.0 eV from the measured one and its dE/dP 7 meV per GPa, though a soft crystal's error per GPa can be many times that, and those tests say nothing of a magnet's slopes."}, "notes": ["The remaining notes are on the crystal's structure and ground state.", "r²SCAN leaves the 4f electron of trivalent Ce at the Fermi level, which can make an insulator a metal. A partly filled 4f shell has several states in r²SCAN, and a calculation can end in one that is up to 0.1 eV per atom above the lowest.", "In our tests on intermetallic compounds and pnictides of trivalent Ce, HSE06 closed so narrow a gap in about half, and widened it in most others. So the gap in r²SCAN can be too wide as well as too narrow, and the crystal may be a metal.", "r²SCAN can choose the wrong magnetic order, or give one to a crystal that really has none."], "caution": "Some of these results are doubtful; see the notes after them.", "values": {"gap_slope_with_pressure_meV_per_GPa": null, "gap_slope_with_log_volume_eV": null, "least_direct_gap_slope_with_log_volume_eV": null, "log_moment_slope_with_log_volume": 13.5, "hydrostatic_bulk_modulus_GPa": 90.5}, "structure": {"cell": {"a": 4.168, "c": 7.641}, "sites": [["Ce", "2a", 0, 0, 0], ["Ni", "2c", "1/3", "2/3", 0.25], ["Ge", "2d", "1/3", "2/3", 0.75]], "relaxed_in": "r²SCAN", "starting_structure": "a calculated one from the Materials Project"}, "ground_state": {"method": "r²SCAN", "program": "dft", "energy_above_hull_meV_per_atom": 0, "band_gap_eV": 0.08, "magnetic_order": "antiferromagnetic", "kind_of_order_is_decided_in_this_method": false}, "notes_on_the_results": {"notes": ["With 1% less and more volume (steps of 0.01 in ln V), and the shape and atoms relaxed, in the same magnetic order, the pressure changes by +0.92 and −0.88 GPa, which is a bulk modulus of 90.5 GPa. Each 1% of volume changes a by 0.20% and c by 0.61%.", "The r²SCAN gap changes by −11 meV when squeezed and by +6 meV when stretched. Those make no single slope. The squeezed side alone gives a dE/d ln V of 1.11 eV and the stretched side 0.57, and neither counts as a result.", "The least direct gap changes by +5 meV when squeezed and by −1 meV when stretched. Those make no single slope. The squeezed side alone gives a dE/d ln V of −0.50 eV and the stretched side −0.06, and neither counts as a result.", "The integral of the spin density's size, which is 0.17 μB per atom, changes by −14.55% when squeezed and by +12.39% when stretched, so d ln m/d ln V is 13.47.", "The remaining notes are on the crystal's structure and ground state.", "The magnetic order is undecided, since the lowest states are too close to rank with confidence. Only some starts reach its moments, and DFT often gives such a metal moments that the real one lacks, so this one's may not be real."]}, "run_times": {"this_property": ["r²SCAN relaxation in a fixed cell, 6 runs (12 atoms, 400 k-points, spin-polarised): from 61 s (1 step) to 2.9 min (4 steps) on 16 vCPUs (AMD EPYC), summing to 12 min.", "r²SCAN single point with band energies, 3 runs (12 atoms, 400 k-points, spin-polarised): from 64 s (bands at 121 k-points) to 95 s (bands at 200 k-points) on 16 vCPUs (AMD EPYC), summing to 4.1 min.", "Together these used 4.3 vCPU-hours."]}}